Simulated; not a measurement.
{"formula": "YMgSn3", "space_group": "Pbcm", "property": "Bader charges", "method": {"name": "r²SCAN, with Bader's analysis of the density", "program": "our DFT code", "known_error": "In our tests on over 100 crystals, our DFT code's and VASP's mean charges of an element differed by 0.01 e in the median, and by about 0.3 e at most, in perchlorates, where our DFT code's match a calculation with all the electrons."}, "notes": ["Sites are numbered by element in the order of the structure's list, and are given only where an element's atoms differ by 0.05 e or more.", "A Bader charge is not an oxidation state: in a salt it's usually smaller, and in an alloy it also counts how the atoms share the space.", "Our own script averages the atoms' charges, and gives any maximum of the density on a bond between two like atoms of a non-metal or metalloid to those atoms.", "Electrons between the atoms, as in an electride, count as an atom's unless the density has a maximum there.", "The values leave out spin–orbit coupling."], "values": {"mean_charges_e": {"Y": 1.52, "Mg": 1.47, "Sn": -1.0}, "charges_of_unlike_sites_e": {"Sn1": -0.53, "Sn2": -1.45, "Sn3": -1.02}, "mean_basin_volumes_Å3": {"Y": 17.1, "Mg": 7.6, "Sn": 34.1}}, "structure": {"cell": {"a": 13.186, "b": 6.146, "c": 6.273}, "sites": [["Y", "4d", 0.1878, 0.0036, 0.25], ["Mg", "4c", 0.3892, 0.25, 0], ["Sn", "4c", 1.0004, 0.25, 0], ["Sn", "4d", 0.2339, 0.5047, 0.25], ["Sn", "4d", 0.4155, 0.7987, 0.25]], "relaxed_in": "r²SCAN", "starting_structure": "a calculated one from the Alexandria database"}, "ground_state": {"method": "r²SCAN", "program": "our DFT code", "energy_above_hull_meV_per_atom": 74, "magnetic_order": "none"}, "run_times": {"this_property": ["Our DFT code, r²SCAN single point with Bader charges (20 atoms, 180 k-points): 21 s on 16 vCPUs (AMD EPYC)."]}}